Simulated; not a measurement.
{"formula": "Sb2S3", "space_group": "C2/m", "property": "point defect", "of": {"defect": "N on S's site", "site": ["S", "4i", 0.2925, 0, 0.3682]}, "method": {"name": "HSE06 supercell at one k-point, with the atoms held where r²SCAN+rVV10 left them after a search in PBEsol, and corrected for its size", "program": "VASP 6.6.1, with our DFT code for the band gap and the permittivities, and pydefect 0.10.1 for the correction"}, "notes": ["Only the nearest neighbours are listed, so longer bonds may be left out.", "The remaining notes are on the crystal's structure and ground state.", "The gap in r²SCAN+rVV10 is typically 20 to 30% too narrow, by our tests."], "caution": "Some of these results are doubtful; see the notes after them.", "structure": {"cell": {"a": 13.762, "b": 3.805, "c": 11.176, "beta": 80.95}, "sites": [["Sb", "4i", 0.1284, 0, 0.4894], ["Sb", "4i", 0.2847, 0, 0.8319], ["S", "4i", 0.1342, 0, 1.0729], ["S", "4i", 0.2925, 0, 0.3682], ["S", "4i", 0.4263, 0, 0.6556]], "relaxed_in": "r²SCAN+rVV10", "starting_structure": "a guess, made by putting other elements into a known structure and scaling its cell"}, "values": {"host_band_gap_eV": 1.61, "stable_charges": null, "transition_levels": [{"charges": "+1/-1", "above_valence_band_eV": null, "below_conduction_band_eV": null}]}, "ground_state": {"method": "r²SCAN+rVV10", "program": "our DFT code", "energy_above_hull_meV_per_atom": 50, "magnetic_order": "none"}, "notes_on_the_results": {"notes": ["Charges from +1 to −1 were calculated, in a supercell of 50 atoms whose images lie 11.2 Å apart. There, at one mean-value k-point, away from Γ, VASP relaxed twelve defect structures with PBEsol, and then, with r²SCAN+rVV10, the best at each charge that the defect held. A relaxation stops, often at its first step in the second functional, once it is predicted to gain under 4 meV more in the first or 8 meV in the second, and that gain is counted. One that runs out of steps may have up to 50 meV left. The size correction (after Kumagai and Oba) uses a static permittivity of 9 to 70 by axis. Of three sites it is on the one that is lowest at a charge of −1, by 0.03 and 0.05 eV in PBEsol. Its other charges were started only there, and on another site its levels may differ.", "VASP then ran HSE06 on two of the defect's structures and on the perfect cell, with the atoms held. Those are the states that were stable in r²SCAN or might become so, and the hybrid hasn't tested any other charge. The valence-band top is the perfect cell's highest level, moved by r²SCAN's step from its k-point to the true top, and the gap of 1.6 eV is HSE06's by our DFT code. These values leave out spin–orbit coupling, which narrows the ground state's gap by 0.04 eV.", "As the Fermi level rises through the gap, the defect's charge seems to go from +1 to −1. (+1/−1) isn't settled: at a charge of 0, the search for a trapped hole found only one that has at most a quarter of its orbital on any one atom, and whose depth this method can't give. Whatever that state's energy, the charges +1 and −1 cross 0.21 eV above the valence-band top and 1.40 eV below the conduction-band bottom, so the acceptor level is at least that deep. The charge of +1 may not be stable at all, since the state at a charge of 0 may lie lower.", "Counting from the valence-band top, the study from r²SCAN+rVV10's energies, in the same gap, has (+1/−1) unsettled at 0.10 eV.", "At a charge of −1, it has 3 Sb at 2.08 to 2.14 Å, where S had 3 Sb at 2.44 to 2.81 Å, and lies 0.6 Å off the site. At a charge of +1, it has 1 S at 1.78 Å and 3 Sb at 2.15 to 2.49 Å, where S had 3 Sb at 2.44 to 2.81 Å, and lies 1.4 Å off the site.", "The remaining notes are on the crystal's structure and ground state.", "The crystal's relaxation moved far from the starting structure.", "Started from a learned potential's guess instead, DFT relaxes the crystal into another form, with space group C2/m and 26.08 Å³ per atom, which is 12 meV per atom lower.", "The crystal lies 50 meV per atom above another structure of this formula, one from the Materials Project in space group Pnma."], "on_the_method": {"known_error": "Only two deep acceptors' levels were checked, which were 0.06 and 0.13 eV deeper than measured."}}, "run_times": {"this_property": ["Our DFT code, r²SCAN single point, 2 runs (10 atoms): 7 s (36 k-points) and 14 s (144 k-points) on 4 vCPUs (AMD EPYC).", "Our DFT code, r²SCAN single point with band energies (10 atoms, 36 k-points, bands at 98 k-points): 6 s on 16 vCPUs (AMD EPYC).", "Our DFT code, r²SCAN single point with band energies, 2 runs (10 atoms, 36 k-points): 9 s (bands at 15 k-points) and 12 s (bands at 31 k-points) on 4 vCPUs (AMD EPYC).", "Our DFT code, HSE06 single point with band energies (10 atoms, 60 k-points, bands at 3 k-points): 2.5 min on 16 vCPUs (AMD EPYC).", "Our DFT code, r²SCAN single point with band energies (10 atoms, 96 k-points, bands at 4 k-points): 12 s on 4 vCPUs (Intel Xeon).", "Our DFT code, r²SCAN DFPT Γ-point phonons, permittivity and Born charges with their ground state (10 atoms, 96 k-points, further k-points of its own for the field's response): 47 s on 16 vCPUs (AMD EPYC).", "Our DFT code, r²SCAN DFPT Γ-point phonons with their ground state (10 atoms, 405 k-points): 82 s on 16 vCPUs (AMD EPYC).", "pydefect, finite-size charge corrections, 19 runs: 2 to 5 s each on 4 vCPUs (AMD EPYC), summing to 55 s.", "Its runs, timed or not, include those on the perfect crystal, and the semilocal search for the defect's structures."]}}